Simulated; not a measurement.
{"formula": "Rb2Ac2NpS6", "space_group": "C2/m", "property": "electric field gradients and quadrupole couplings", "method": {"name": "r²SCAN+rVV10", "program": "dft", "known_error": "In our tests on 74 crystals, none a known magnet or with a U, 83 quadrupole couplings lay typically 10% from the measured ones, but small ones can be far off, and in four salts with nearly degenerate d orbitals Fe's Mössbauer splittings were mostly 1.6 to 3 times too large."}, "notes": ["The gradients are for atoms at rest. Vzz is the tensor's principal value of largest size. A coupling is the size of eQVzz/h, for the isotope's tabulated quadrupole moment Q (Stone, IAEA, INDC(NDS)-0833, 2021). A site's number counts its element's sites in the structure's order.", "Spin–orbit coupling is left out, which can move the gradients at and beside Np. In our tests it moved some heavy elements' by next to nothing, and Bi's in Bi₂Se₃ by over half.", "We haven't compared a gradient at Ac with measurement, so the known error doesn't cover it.", "The gradients are those of the magnetic state, whose order, uneven filling of the orbitals or slight distortion can give a site a gradient or an asymmetry that the structure's symmetry forbids. Where it makes a site's atoms differ, the largest is given. An NQR line leaves out the hyperfine field of that order, which would split it.", "The remaining notes are on the crystal's structure and ground state.", "A partly filled 5f shell has several states in r²SCAN, and a calculation can end in one that is up to 0.1 eV per atom above the lowest, with another gap and another ranking of the magnetic orders.", "The ground state's moments on neptunium are the spins alone, without the orbital moments that spin–orbit coupling brings. The real moments on neptunium, and their order, may be quite different, or they may vanish.", "r²SCAN puts the filled 5f levels of neptunium too high and the empty ones too low, so the real gap may be much wider than r²SCAN's.", "With spin–orbit coupling a gap in r²SCAN+rVV10 is usually too narrow, so it needn't be nearer the real one than the gap without.", "r²SCAN+rVV10 can choose the wrong magnetic order, or give one to a crystal that really has none."], "caution": "The crystal's structure or ground state is in some doubt; see the notes after the results.", "values": {"sites": {"Rb": {"Vzz_1e21_V_per_m2": -3.7, "asymmetry": 0.17, "Vzz_axis": "at 52° to its shortest bond (to S)", "isotope": "87Rb", "quadrupole_coupling_size_MHz": 11.9, "highest_NQR_line_MHz": 6.0}, "Ac": {"Vzz_1e21_V_per_m2": 20.6, "asymmetry": 0.08}, "Np": {"Vzz_1e21_V_per_m2": null}, "S1": {"Vzz_1e21_V_per_m2": 0.65, "asymmetry": 0.43, "isotope": "33S", "quadrupole_coupling_size_MHz": 1.09, "highest_NQR_line_MHz": 0.564}, "S2": {"Vzz_1e21_V_per_m2": 1.41, "asymmetry": 0.51, "isotope": "33S", "quadrupole_coupling_size_MHz": 2.37, "highest_NQR_line_MHz": 1.24}}}, "structure": {"cell": {"a": 7.511, "b": 12.801, "c": 8.065, "beta": 108.03}, "sites": [["Rb", "4g", 0, 0.1707, 0], ["Ac", "4h", 0, 0.335, 0.5], ["Np", "2c", 0, 0, 0.5], ["S", "4i", 0.2359, 0, 0.3049], ["S", "8j", 0.2182, 0.1558, 0.6942]], "relaxed_in": "r²SCAN+rVV10", "starting_structure": "a calculated one from the Alexandria database"}, "ground_state": {"method": "r²SCAN+rVV10", "program": "dft", "energy_above_hull_meV_per_atom": 70, "magnetic_order": "ferromagnetic", "kind_of_order_is_decided_in_this_method": false}, "notes_on_the_results": {"notes": ["In 10²¹ V/m², Vzz comes out as +13.6 (asymmetry 0.40) at Np. That isn't given as a value, since the f shell may be partly filled, and this calculation can't be relied on for which of its orbitals are filled.", "The remaining notes are on the crystal's structure and ground state.", "The magnetic order is undecided, since the lowest states are too close to rank with confidence. The spins lie 7.4 Å or more apart and hardly couple, so they would be paramagnetic at all but the lowest temperatures.", "The gap depends on the order: in r²SCAN+rVV10 and on the same k-points, another state, with opposed spins and no net moment, has a gap that is 0.08 eV wider."]}, "run_times": {"this_property": ["r²SCAN+rVV10 single point with electric field gradients (11 atoms, 144 k-points, spin-polarised): 6.0 min on 16 vCPUs (Intel Xeon)."]}}